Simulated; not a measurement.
{"formula": "Na3Sr2WO6", "space_group": "C2/m", "property": "effective masses", "method": {"name": "r²SCAN+U without spin–orbit coupling or phonons, as the bare bands' conductivity masses, averaged over each edge's carriers at 300 K", "program": "The DFT code and BoltzTraP2 26.3.1"}, "notes": ["A carrier's mass is the harmonic mean over directions.", "The distance to the next band is the least at one k-point, among the states within 0.1 eV of the edge.", "Spin–orbit coupling on its heavy atoms can change the masses markedly.", "The moments are held in their order, which a real crystal may have lost at 300 K. Another order, even of nearly the same energy, can halve or double a heavy mass.", "Values are capped at 50 mₑ. A heavier mass is only rough, and the interpolation's noise can make it far too light.", "These masses can depend strongly on the U, and with the same U two codes differed by a quarter in one of our tests. Real carriers in such a crystal may hop as small polarons, which are left out.", "The remaining notes are on the crystal's structure and ground state.", "The gap in r²SCAN+U may be too narrow, but a U on Mo or W can also open a gap in a crystal that is really a metal.", "The magnetic orders were compared without spin–orbit coupling, which is strong on W, and can change which is lowest.", "r²SCAN+U can choose the wrong magnetic order, or give one to a crystal that really has none.", "A U can give moments to a compound with one d electron that really has none, as it does the metal SrVO₃, and VO₂, whose ions really pair."], "caution": "Some of these results are doubtful; see the notes after them.", "structure": {"cell": {"a": 5.986, "b": 10.38, "c": 5.785, "beta": 109.94}, "sites": [["Na", "2a", 0, 0, 0], ["Na", "4g", 0, 0.3464, 0], ["Sr", "4h", 0, 0.1705, 0.5], ["W", "2d", 0, 0.5, 0.5], ["O", "4i", 0.2982, 0, 0.6993], ["O", "8j", 0.2145, 0.3604, 0.7216]], "relaxed_in": "r²SCAN+U (U = 3 eV on W)", "starting_structure": "a calculated one from the Alexandria database"}, "values": {"electron_mass_mₑ": 4.2, "electron_masses_by_direction_mₑ": {"along a": 2.7, "along b": 5.8, "normal to the ab plane": 5.9}, "electron_density_of_states_mass_mₑ": 4.9, "effective_density_of_conduction_states_at_300_K_per_cm3": 2.7e+20, "distance_to_the_next_conduction_band_of_its_spin_eV": 0.1, "hole_mass_mₑ": 25, "hole_masses_by_direction_mₑ": {"along b": 14, "at 4° from the normal to the bc plane": 26, "at 4° from c": "over 50"}, "hole_density_of_states_mass_mₑ": 14, "effective_density_of_valence_states_at_300_K_per_cm3": 1.3e+21, "distance_to_the_next_valence_band_of_its_spin_eV": 2.2}, "ground_state": {"method": "r²SCAN+U", "program": "dft", "energy_above_hull_meV_per_atom": 69, "magnetic_order": "antiferromagnetic"}, "notes_on_the_results": {"notes": ["Holes: 14.1 mₑ along b, 26.4 at 4° from the normal to the bc plane and 76 at 4° from c, with a harmonic mean of 24.7. Their density-of-states mass, with all bands and valleys, is 13.9 mₑ. At the edge's own wavevector, the next band of its spin lies 2.29 eV lower. Among the states within 0.1 eV of the edge, that vertical distance falls to about 2.20 eV.", "The magnetic cell is twice as large as the crystal's primitive cell. That folds the bands, so the next band can be the same one, brought from another wavevector.", "The remaining notes are on the crystal's structure and ground state.", "The lowest calculated mixture of competing phases rests on the fitted energy of W, with which that metal's compounds are usually off by 0.1 eV for each of its atoms, and seldom by over 0.3. Alloys and other metal-rich compounds of W are left out in r²SCAN+U, and one of them might lower the mixture."], "on_the_method": {"known_error": "We have no test on magnets or on bands as narrow as its electrons' and holes', whose masses depend strongly on the functional and the U, and whose real carriers often hop as small polarons."}}, "run_times": {"this_property": ["r²SCAN+U single point with band energies, 5 runs (24 atoms, 120 k-points, spin-polarised): from 21 s (bands at 5 k-points) to 2.7 min (bands at 320 k-points) on 16 vCPUs (Intel Xeon), summing to 6.8 min.", "BoltzTraP2, band interpolation and Boltzmann transport (24 atoms, 8 bands, 249 irreducible k-points): 6 s on 4 vCPUs (AMD EPYC).", "Together these used 1.8 vCPU-hours."]}}